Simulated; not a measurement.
{"formula": "PbAuAsO4", "space_group": "P2/c", "property": "spin–orbit splittings at the band edges", "method": {"name": "r²SCAN with spin–orbit coupling", "program": "dft", "known_error": "In our tests on 11 semiconductors with no atom heavier than tellurium, r²SCAN's split-off energies were typically 5% under the measured ones (in Carrier and Wei, arXiv:cond-mat/0403409), while its gaps are usually too narrow, and its spin splittings have had only one test against measurement (Sakano et al., arXiv:1205.3005)."}, "notes": ["The bands, and so the gap, were made self-consistent with spin–orbit coupling, with no atom moved.", "The crystal has an inversion, which with time reversal keeps every level twofold, so no band's spins are split.", "Coordinates of k are in the reciprocal axes of the conventional cell.", "The remaining notes are on the crystal's structure and ground state.", "In our tests on compounds of Rh, Ir, Pd, Pt or Au with oxygen or a halogen, the gap in r²SCAN was typically 30 to 50% narrower than HSE06's, which may itself be too wide.", "With spin–orbit coupling a gap in r²SCAN is usually too narrow, so it needn't be nearer the real one than the gap without."], "values": {"r²SCAN_gap_without_the_coupling_eV": 1.51, "r²SCAN_gap_with_the_coupling_eV": 1.26, "valence_top_at": "zone-boundary point k = (0.5, 0, 0)", "conduction_bottom_at": "zone-boundary point k = (0.5, 0, 0)", "valence_spin_splitting_meV": 0, "valence_spin_splitting_coefficient_α_eV_Å": 0, "conduction_spin_splitting_meV": 0, "conduction_spin_splitting_coefficient_α_eV_Å": 0}, "structure": {"cell": {"a": 4.846, "b": 8.538, "c": 5.862, "beta": 96.03}, "sites": [["Pb", "2e", 0, 0.162, 0.25], ["Au", "2b", 0.5, 0.5, 0], ["As", "2f", 0.5, 0.8374, 0.25], ["O", "4g", 0.2454, 0.0531, 0.612], ["O", "4g", 0.3664, 0.275, 0.9533]], "relaxed_in": "r²SCAN", "starting_structure": "a calculated one from the Open Quantum Materials Database"}, "ground_state": {"method": "r²SCAN", "program": "dft", "energy_above_hull_meV_per_atom": 15, "magnetic_order": "none"}, "notes_on_the_results": {"notes": ["Without the coupling, neither edge is a threefold level that lies clear of the other bands, so no split-off energy is given."]}, "run_times": {"this_property": ["r²SCAN+SOC single point with band energies (14 atoms, 40 k-points, with a search for the band edges over many further k-points): 17 s on 16 vCPUs (Intel Xeon)."]}}